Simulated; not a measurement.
{"formula": "EuAgSeF", "space_group": "P4/nmm", "property": "Bader charges", "method": {"name": "r²SCAN, with Bader's analysis of the density", "program": "our DFT code", "known_error": "In our tests on over 100 crystals, our DFT code's and VASP's mean charges of an element differed by 0.01 e in the median, and by about 0.3 e at most, in perchlorates, where our DFT code's match a calculation with all the electrons."}, "notes": ["A Bader charge is not an oxidation state: in a salt it's usually smaller, and in an alloy it also counts how the atoms share the space.", "Our own script averages the atoms' charges, and gives any maximum of the density on a bond between two like atoms of a non-metal or metalloid to those atoms.", "Electrons between the atoms, as in an electride, count as an atom's unless the density has a maximum there.", "The remaining notes are on the crystal's structure and ground state.", "r²SCAN can make the volume of a compound of divalent Eu 5% too small.", "r²SCAN can choose the wrong magnetic order in a metal."], "caution": "The crystal's structure or ground state is in some doubt; see the notes after the results.", "values": {"mean_charges_e": {"Ag": 0.22, "Eu": 1.62, "Se": -0.99, "F": -0.85}, "mean_basin_volumes_Å3": {"Ag": 19.1, "Eu": 18.8, "Se": 27.9, "F": 13.2}}, "structure": {"origin_choice": 2, "cell": {"a": 4.114, "c": 9.318}, "sites": [["Ag", "2a", 0.75, 0.25, 0], ["Eu", "2c", 0.25, 0.25, 0.3475], ["Se", "2c", 0.25, 0.25, 0.7974], ["F", "2b", 0.75, 0.25, 0.5]], "relaxed_in": "r²SCAN", "starting_structure": "a measured one from the Crystallography Open Database"}, "ground_state": {"method": "r²SCAN", "program": "our DFT code", "energy_above_hull_meV_per_atom": 16, "magnetic_order": "ferromagnetic", "kind_of_order_is_decided_in_this_method": false}, "notes_on_the_results": {"notes": ["The remaining notes are on the crystal's structure and ground state.", "Going by its formulas, the lowest mixture of competing phases holds more trivalent Eu than the crystal does. r²SCAN binds that ion too weakly, and so puts the crystal too low against that mixture.", "The magnetic order is undecided, since the lowest states are too close to rank with confidence.", "r²SCAN puts europium's filled 4f states too high, which often closes a gap, and then makes its magnetic order unreliable. In that functional the crystal's electrons nearly fill whole bands, so the real one may well be a semiconductor."]}, "run_times": {"this_property": ["Our DFT code, r²SCAN single point with Bader charges (8 atoms, 576 k-points, spin-polarised): 71 s on 4 vCPUs (AMD EPYC)."]}}